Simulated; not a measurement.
{"formula": "C4H5BrN2S", "space_group": "Pca2_1", "property": "band gap under pressure", "method": {"name": "r²SCAN+rVV10, from cells of slightly less and more volume with the shape and atoms relaxed, at 0 K", "program": "dft", "known_error": "In our tests of r²SCAN on nine mostly stiff crystals without moments, the gap's dE/d ln V was on average 1.0 eV from the measured one and its dE/dP 7 meV per GPa, though a soft crystal's error per GPa can be many times that."}, "notes": ["Its molecules, chains or layers are only weakly bound to one another, so the modulus, and any slope per GPa, is rough.", "The remaining notes are on the crystal's structure and ground state.", "In a crystal of molecules, the gap in r²SCAN+rVV10 was typically 35 to 45% narrower than by G₀W₀ in our tests."], "caution": "Some of these results are doubtful; see the notes after them.", "values": {"gap_slope_with_pressure_meV_per_GPa": 5.1, "gap_slope_with_log_volume_eV": -0.07, "least_direct_gap_slope_with_log_volume_eV": -0.36, "hydrostatic_bulk_modulus_GPa": 14.3}, "structure": {"cell": {"a": 13.971, "b": 4.582, "c": 10.317}, "sites": [["C", "4a", 0.0767, 0.0852, 0], ["C", "4a", 0.081, 0.8771, 0.9033], ["C", "4a", 0.1711, 0.7977, 0.8625], ["C", "4a", 0.2475, 0.1107, 0.0174], ["H", "4a", 0.0101, 0.1691, 0.039], ["H", "4a", 0.0172, 0.7838, 0.8612], ["H", "4a", 0.1486, 0.3505, 0.1241], ["H", "4a", 0.1844, 0.6415, 0.7852], ["H", "4a", 0.1845, 0.8421, 0.3838], ["N", "4a", 0.1567, 0.1985, 0.0495], ["N", "4a", 0.2492, 0.9103, 0.9188], ["S", "4a", 0.1548, 0.232, 0.5906], ["Br", "4a", 0.0783, 0.6493, 0.255]], "relaxed_in": "r²SCAN+rVV10", "starting_structure": "a measured one from the Crystallography Open Database"}, "ground_state": {"method": "r²SCAN+rVV10", "program": "dft", "energy_above_hull_meV_per_atom": 215, "band_gap_eV": 2.35, "magnetic_order": "none"}, "notes_on_the_results": {"notes": ["With 2% less and more volume (steps of 0.02 in ln V), and the shape and atoms relaxed, the pressure changes by +0.30 and −0.28 GPa, which is a bulk modulus of 14.3 GPa. Each 1% of volume changes a by 0.16%, b by 1.06% and c by −0.22%.", "The r²SCAN+rVV10 gap changes by −1 meV when squeezed and by −4 meV when stretched, so dE/d ln V is −0.07 eV and dE/dP is 5.1 meV per GPa. The two sides differ, so that slope is rough.", "The least direct gap changes by +5 meV when squeezed and by −10 meV when stretched, so its dE/d ln V is −0.36 eV and its dE/dP is 24.9 meV per GPa. The two sides differ, so that slope is rough.", "Its elastic constants didn't settle whether the structure is mechanically stable, and these results are for it with its symmetry kept.", "A slope of under 1 eV in the volume is within the method's error, so even its sign is unsure."]}, "run_times": {"this_property": ["r²SCAN+rVV10 relaxation in a fixed cell, 8 runs (52 atoms, 60 k-points): from 19 s (1 step) to 1.7 min (6 steps) on 16 vCPUs (Intel Xeon), summing to 7.6 min.", "r²SCAN+rVV10 single point with band energies, 3 runs (52 atoms, 16 k-points): from 16 s (bands at 26 k-points) to 32 s (bands at 27 k-points) on 16 vCPUs, summing to 68 s.", "Together these used 2.3 vCPU-hours."]}}